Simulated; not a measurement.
{"formula": "NaRuF5", "space_group": "C2/c", "property": "Mössbauer parameters", "of": {"nucleus": "99Ru"}, "method": {"name": "r²SCAN", "program": "dft", "known_error": "In our tests its isomer shifts missed 11 measured ones by 0.06 mm/s on average, of a range of 1.9."}, "notes": ["The parameters are for atoms at rest. Velocities are for the γ ray of 89.4 keV. The coupling is eQVzz, for the excited level's tabulated quadrupole moment Q of +231 mb (Stone, IAEA, INDC(NDS)-0833, 2021).", "The hyperfine field rests on the calculated magnetic order, leaves out its orbital and dipolar parts, which can be as large, and isn't given as a value. In our tests on two oxides, with parallel spins, it was 0.9 and 2.9 times the measured one.", "The isomer shift is against Ru metal, from the density at the nucleus by a straight line that is fitted to the measured shifts of 11 sites. Four of those are complex ions, which we calculated in salts of our own choice. We haven't compared this nucleus's calculated couplings with measured ones.", "The gradients are those of the magnetic state, whose order, uneven filling of the orbitals or slight distortion can give a site a gradient or an asymmetry that the structure's symmetry forbids.", "The gradient at Ru depends on how its open d shell is filled, which spin–orbit coupling, left out here, can change. In our tests on four salts of Fe with nearly degenerate d orbitals, the splittings were mostly 1.6 to 3 times too large.", "The remaining notes are on the crystal's structure and ground state.", "r²SCAN can choose the wrong magnetic order, or give one to a crystal that really has none."], "caution": "The crystal's structure or ground state is in some doubt; see the notes after the results.", "values": {"sites": {"Ru": {"isomer_shift_mm_per_s": -0.36, "quadrupole_coupling_mm_per_s": -1.22, "Vzz_1e21_V_per_m2": -15.8, "asymmetry": 0.54, "Vzz_axis": "towards a neighbouring F", "contact_hyperfine_field_T": null}}}, "structure": {"cell": {"a": 9.07, "b": 6.608, "c": 7.535, "beta": 114.58}, "sites": [["Na", "4e", 0, 0.469, 0.25], ["Ru", "4a", 0, 0, 0], ["F", "4e", 0, 0.0928, 0.25], ["F", "8f", 0.0182, 0.2886, 0.9693], ["F", "8f", 0.2245, 0.0252, 0.6189]], "relaxed_in": "r²SCAN", "starting_structure": "a calculated one from the Alexandria database"}, "ground_state": {"method": "r²SCAN", "program": "dft", "energy_above_hull_meV_per_atom": 5, "magnetic_order": "antiferromagnetic"}, "notes_on_the_results": {"notes": ["At Ru the calculation gives a contact hyperfine field of size 41.2 T.", "By Löwdin's projections, Ru's d orbitals hold 5.85 electrons, and dxy + dx²−y² − (dxz + dyz)/2 − dz² is −0.39, with z along the axis of Vzz. These counts move charge from anions to cations, so they compare only between sites with like neighbours, and to about 0.03 electron. A positive imbalance makes Vzz more positive, but uneven p orbitals, which aren't counted, often outweigh it.", "The remaining notes are on the crystal's structure and ground state.", "Without a U, the gap in r²SCAN of a compound with moments on an open d shell can be several times too narrow.", "The ground state leaves out spin–orbit coupling, which is strong on Ru, and can change or remove the moments, and with them the order and any gap."]}, "run_times": {"this_property": ["r²SCAN single point with electric field gradients (14 atoms, 192 k-points, spin-polarised): 21 s on 16 vCPUs (Intel Xeon).", "r²SCAN single point (14 atoms, 192 k-points, spin-polarised): 46 s on 16 vCPUs (Intel Xeon).", "Together these used 18 vCPU-minutes."]}}